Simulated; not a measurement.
{"formula": "CsMnTe2", "space_group": "C2/m", "property": "magnetocrystalline anisotropy and orbital moments", "method": {"name": "r²SCAN with spin–orbit coupling, in the projected form, by second variation", "program": "dft", "known_error": "On insulators with first-row d³ or high-spin d⁵ ions in our tests, it missed the measured anisotropy by up to 0.35 meV per magnetic atom. On eight of those in the DFT code, second variation missed by up to 0.13 meV, which was half of that crystal's measured value, and gave the wrong sign for one with a tiny anisotropy. r²SCAN has no unique form for spins that can tilt. On 60 random magnets with small cells, in the DFT code but with older PAW data and coarser k-meshes, the spin–orbit part in its multicollinear form, which we trust less, differed from the projected form's by a median of 21%, and had the other sign for 6. In the projected form, second variation came within 10% of self-consistent runs for 56 of the 58 of those that had both."}, "notes": ["In the calculated order, spins are opposed in all of the Mn–Mn pairs at 3.47 Å and in none at 3.93 Å. The real crystal's pattern can be another.", "None of the insulators with first-row d³ or high-spin d⁵ ions that we set against measurement had a measured anisotropy over 0.3 meV per magnetic atom. Where the calculated one was larger, PBE and r²SCAN have differed by as much as a factor of two or three.", "The anisotropy is for 0 K, and includes the dipolar energy. We haven't tested the orbital moments against measurements.", "An element's sites are numbered as they come in the structure.", "The remaining notes are on the crystal's structure and ground state.", "r²SCAN+rVV10 can choose the wrong magnetic order, or give one to a crystal that really has none."], "caution": "The crystal's structure or ground state is in some doubt; see the notes after the results.", "structure": {"cell": {"a": 20.655, "b": 3.93, "c": 7.182, "beta": 109.32}, "sites": [["Cs", "4i", 0.0841, 0, 0.3357], ["Mn", "4i", 0.1789, 0, 0.8822], ["Te", "4i", 0.2638, 0, 0.2728], ["Te", "4i", 0.4136, 0, 0.1362]], "relaxed_in": "r²SCAN+rVV10", "starting_structure": "a calculated one from the Alexandria database"}, "values": {"anisotropy_constant_MJ_per_m3": 0.76, "anisotropy_energy_meV_per_magnetic_atom": 0.65, "easy_axis": "b", "hard_axis": "[−0.58 0 1]", "direction_is_clear_of_the_known_error": true, "orbital_moments_μB": {"spins along b": {"Mn": 0.045, "Te1": 0.022, "Te2": 0.036}, "spins along [0.27 −0.01 1]": {"Mn": 0.044, "Te1": 0.028, "Te2": 0.028}}}, "ground_state": {"method": "r²SCAN+rVV10", "program": "dft", "energy_above_hull_meV_per_atom": 51, "magnetic_order": "antiferromagnetic"}, "notes_on_the_results": {"notes": ["Spin–orbit coupling is added to the collinear state by second variation. In r²SCAN the spin moments within atomic spheres are Mn ±3.93, Te1 ±0.12, Te2 ±0.10 μB. Without spin–orbit coupling, and on a rough k-mesh, the gap is about 0.3 eV.", "The easiest direction is b. Spins along [0.27 −0.01 1] cost 0.65 meV per magnetic atom more, and along [−0.58 0 1], the hardest, 1.37. The barrier between the first two is K = 0.76 MJ/m³, to within about 0.02 from the k-points and their smearing.", "In meV per magnetic atom, the energy along [0.27 −0.01 1] less that along b is made of +0.62 from spin–orbit coupling in second variation and +0.04 from the dipolar fields between the atoms (without a sample's shape). Half the change in each element's spin–orbit energy is Cs −0.03, Mn +0.22, Te +0.33. That splits what two elements cause together equally between them, and would add up to the first part if second order were exact.", "Orbital moments are means over a site's atoms, projected on orthogonalised (Löwdin) atomic orbitals, in second variation, and positive where parallel to the atom's spin.", "The dipolar part is summed over the spin density of the run without spin–orbit coupling. It leaves out each atom's field on itself, taking an atom to be all the points that lie nearest to it. With touching spheres as the atoms, it would be +0.03 meV per magnetic atom, in place of +0.04.", "In its projected form, r²SCAN sees the spin density only along the direction that is being tested, so a tilt of the spins away from that direction has no exchange field.", "The finest k-mesh has 1,944 points, with a smearing of 0.05 eV. The directions are compared by their free energies at that smearing. The PAW data and the cutoff, of 528 eV, are the defaults of the DFT code.", "The remaining notes are on the crystal's structure and ground state.", "The crystal's relaxation began in space group P-1 with 8 atoms in the primitive cell, and ended within 0.03 Å of the higher symmetry of space group C2/m.", "Learned potentials relaxed some other structures of this formula and put them higher, and DFT didn't calculate them, so one may still be lower.", "Against the structure on which the magnetic orders were first compared, the lowest one's relaxation strains the crystal by up to 2.4% and shifts atoms by up to 0.08 Å.", "Calculated moments can open a gap as narrow as this crystal's in one that is really a metal, as r²SCAN's do in TaSe₂, though a real gap may also be wider."]}, "run_times": {"this_property": ["r²SCAN single point (8 atoms, 72 k-points, spin-polarised): 1.9 min on 4 vCPUs (Intel Xeon).", "NumPy and SciPy, dipolar sum over the spin density: 14 s on 4 vCPUs (Intel Xeon).", "r²SCAN single point with force-theorem magnetic anisotropy, continued from the converged state, 2 runs (8 atoms, 72 k-points, spin-polarised): 15 min (576-point k-mesh for the non-self-consistent bands) and 39 min (1,944-point k-mesh for the non-self-consistent bands) on 4 vCPUs (Intel Xeon).", "Together these used 3.7 vCPU-hours."]}}